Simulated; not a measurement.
{"formula": "KNaWO2F4", "space_group": "P4/nmm", "property": "refractive index and optical absorption", "method": {"name": "r²SCAN by independent particles, moved to HSE06's gap, without excitons, local fields, phonons or spin–orbit coupling", "program": "dft", "known_error": "In our tests on 54 crystals with direct gaps over 1.2 eV, it missed the refractive index measured below the gap by 3% on average, while Abbe numbers were about a quarter too high, and absorption near the edge was often only half the measured."}, "notes": ["If p, d or f levels of W form a band edge, spin–orbit coupling mixes them, which can brighten a weak or forbidden transition, though not one that parity forbids, and can shrink the spread between polarisations.", "The onsets share the error of HSE06's gap. In our tests on 35 oxides of early transition metals to which it gave over 4 eV, HSE06's gap was always wider than the measured one, mostly an edge of absorption, by 1.0 eV on average.", "The remaining notes are on the crystal's structure and ground state.", "The gap in r²SCAN is typically 20 to 30% too narrow, by our tests."], "structure": {"origin_choice": 2, "cell": {"a": 5.966, "c": 8.293}, "sites": [["K", "2a", 0.75, 0.25, 0], ["Na", "2c", 0.25, 0.25, 0.2729], ["W", "2c", 0.25, 0.25, 0.7564], ["O", "2c", 0.25, 0.25, 0.5437], ["O", "2c", 0.25, 0.25, 0.9791], ["F", "8j", 0.0216, 0.0216, 0.765]], "relaxed_in": "r²SCAN", "starting_structure": "a calculated one from the Materials Project"}, "values": {"refractive_index_at_long_wavelengths": 1.61, "electronic_permittivity": 2.58, "refractive_index_at_589_nm": 1.63, "refractive_index_at_589_nm_by_polarisation": {"across c": 1.5, "along c": 1.87}, "birefringence_at_long_wavelengths": 0.336, "birefringence_at_589_nm": 0.374, "abbe_number": 32, "onset_of_direct_absorption_at_1_per_μm_eV": 4.5, "onset_above_band_gap_eV": 0.42, "onset_of_direct_absorption_at_10_per_μm_eV": 6.12, "direct_absorption_at_589_nm_per_μm": 0, "efficiency_of_an_ideal_solar_cell_0.5_μm_thick_by_direct_absorption_percent": 0.0}, "ground_state": {"method": "r²SCAN", "program": "dft", "energy_above_hull_meV_per_atom": 148, "magnetic_order": "none"}, "notes_on_the_results": {"notes": ["Every transition is moved up by 1.36 eV, which makes the least direct gap 4.07 eV, as in HSE06. That is also its band gap.", "The transition across r²SCAN's least direct gap, at Γ, is forbidden or nearly so: its Kane energy 2|p|²/m is under 0.01 eV. The first transition at that point whose mean Kane energy is 1 eV or more lies 2.12 eV higher.", "Direct absorption that is under 1 per μm, but can still matter in a thick piece, begins at the least direct gap of 4.07 eV.", "Some polarisation reaches 1 per μm at 4.42 eV, and at 4.67 eV all of them do, a spread of 0.25 eV. By axis, it is first reached at 4.42 eV across c and 4.67 eV along c.", "Up to 11 eV, the mean ε₂, smoothed by 0.1 eV, has 6 peaks, of which the lowest in energy and the most prominent are 0.11 at 4.6 eV, 9.8 at 6.5 eV, 1.4 at 7.4 eV and 3.0 at 8.0 eV."]}, "run_times": {"this_property": ["HSE06 single point (18 atoms, 32 k-points): 14 s on 16 vCPUs (AMD EPYC).", "r²SCAN single point with independent-particle optics, 2 runs (18 atoms, 64 k-points): 18 s (1 k-point for the optics, 41 empty bands) and 5.4 min (71 empty bands, k·p interpolation between the k-points) on 4 vCPUs (AMD EPYC).", "Together these used 27 vCPU-minutes."]}}